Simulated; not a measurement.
{"formula": "Ag2GeF6", "space_group": "P2_1/c", "property": "elastic stiffness", "method": {"name": "r²SCAN, from the stresses under small strains with the atoms relaxed, at 0 K", "program": "dft", "known_error": "In our tests of r²SCAN on semiconductors and insulators without moments, the bulk modulus was typically 6% from the measured one (167 crystals), and the shear modulus 4%, mostly too high (57)."}, "notes": ["The remaining notes are on the crystal's structure and ground state.", "r²SCAN puts Cu's and Ag's filled d levels too high, so such a compound's gap is typically 1 to 2 eV too narrow, and can close."], "caution": "Some of these results are doubtful; see the notes after them.", "structure": {"cell": {"a": 5.421, "b": 7.122, "c": 7.275, "beta": 121.33}, "sites": [["Ag", "4e", 0.2906, 0.061, 0.6703], ["Ge", "2a", 0, 0, 0], ["F", "4e", 0.2015, 0.716, 0.5627], ["F", "4e", 0.1409, 0.0374, 0.2821], ["F", "4e", 0.308, 0.1254, 1.0257]], "relaxed_in": "r²SCAN", "starting_structure": "a calculated one from the Alexandria database"}, "values": {"bulk_modulus_GPa": null, "shear_modulus_GPa": null, "young_modulus_GPa": null, "poisson_ratio": null, "elastically_stable": null, "elastic_constants_GPa": null, "density_g_per_cm3": 5.57}, "ground_state": {"method": "r²SCAN", "program": "dft", "energy_above_hull_meV_per_atom": 0, "magnetic_order": "none"}, "notes_on_the_results": {"notes": ["A strain of about 1% moves atoms by up to 0.16 Å, too far for the stresses to be taken as linear in it, so there are no reliable elastic constants. The crystal is very soft along that motion, or unstable. Atoms of the site F2, counting that element's sites in the structure's order, move furthest, one of them roughly along [1−10], under the strain ε₅ = +1.5%, ε₆ = −1.5% (x along a and y in the plane of a and b).", "A linear fit to the stresses all the same gives, in GPa, C₁₁ = 44.1, C₁₂ = 22.3, C₁₃ = 34.7, C₂₂ = 75.3, C₂₃ = 40.4, C₃₃ = 58.9, C₄₄ = 14.1, C₅₅ = 15.6, C₆₆ = −7.9, C₁₅ = −3.3, C₂₅ = 3.7, C₃₅ = −8.1, C₄₆ = 7.2 (atoms relaxed under strains of about 1%, x along a and y in the plane of a and b). By those the crystal would be mechanically unstable, but such a fit can't show that it is. These numbers may be far off, and don't count as results.", "The remaining notes are on the crystal's structure and ground state.", "The crystal's relaxation moved far from the starting structure."]}, "run_times": {"this_property": ["r²SCAN relaxation in a fixed cell for the elastic constants, 8 runs (18 atoms, 72 k-points): from 6 s (4 steps) to 32 s (5 steps) on 16 vCPUs, summing to 2.2 min."]}}